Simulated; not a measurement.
{"material": "amorphous B₅₂N₂₁H₁₇Si₁₀ at 1.729 g/cm³", "nominal_atomic_percent": {"B": 52.0, "H": 17.0, "N": 21.0, "Si": 10.0}, "how_its_cells_were_made": "Learned potentials (NEPs) cooled 6 melts of about 114 atoms (starting temperature 2800 to 3200 K) at 24 to 110 K/ps, at the stated density. Of several coolings of each, the amorphous one of lowest energy was annealed by the learned potential PET-MAD. The amorphous ones were 6 from NEP89. VASP, in r²SCAN+rVV10 without spin, then relaxed each glass's atoms at 0 K. Springs hindered gas molecules from forming while it was hot. The density is an input. So fast a quench leaves far more dangling bonds than a real film has, and the composition may really crystallise or unmix.", "cell": "Number 4 of 6. One cell's values scatter about the glass's.", "atoms_in_the_cell": {"B": 60, "H": 20, "N": 24, "Si": 12}, "structure": {"method": "A learned potential's quench, last relaxed in r²SCAN+rVV10 by our DFT code.", "cubic_cell_side_angstrom": 10.883, "positions_angstrom": {"B": [[4.13, 10.76, 5.19], [10.56, 9.07, 2.25], [4.34, 1.14, 3.85], [2.2, 5.65, 7.02], [2.48, 10.73, 5.19], [9.0, 7.35, 4.18], [5.46, 10.62, 4.1], [5.07, 3.64, 0.24], [10.27, 8.66, 6.66], [9.62, 10.83, 10.27], [0.52, 1.91, 8.14], [5.25, 2.18, 6.43], [4.96, 2.59, 4.69], [0.31, 9.57, 8.84], [6.56, 7.03, 6.35], [0.85, 7.23, 8.26], [6.18, 8.93, 1.12], [6.82, 6.64, 9.21], [3.86, 9.5, 0.57], [4.31, 8.14, 7.46], [3.77, 1.54, 5.61], [10.77, 0.83, 3.24], [3.31, 1.71, 1.42], [9.35, 8.76, 5.18], [9.03, 9.98, 1.77], [6.61, 2.18, 5.26], [5.36, 5.88, 6.93], [9.7, 6.31, 7.2], [0.56, 5.41, 0.69], [10.63, 0.88, 9.22], [4.74, 0.54, 6.76], [2.33, 5.1, 9.57], [9.27, 8.27, 1.38], [8.97, 5.62, 9.4], [1.23, 3.0, 4.52], [5.84, 8.58, 6.56], [6.47, 0.9, 6.54], [1.02, 3.3, 8.84], [5.84, 7.29, 7.97], [10.02, 0.43, 4.72], [10.54, 8.47, 3.9], [1.98, 0.05, 10.32], [7.25, 4.56, 10.71], [8.47, 10.59, 4.56], [5.74, 10.24, 5.9], [2.32, 8.5, 9.98], [9.84, 4.55, 0.54], [7.78, 8.71, 1.18], [0.26, 4.77, 8.45], [3.81, 3.75, 4.31], [2.82, 2.67, 10.53], [4.98, 5.02, 10.08], [3.48, 6.61, 6.74], [6.93, 0.36, 4.88], [2.05, 2.08, 5.85], [6.04, 1.43, 3.73], [1.49, 5.2, 2.93], [4.28, 6.5, 8.16], [9.78, 10.18, 3.4], [2.34, 4.13, 3.72]], "H": [[5.11, 2.99, 7.29], [4.22, 0.29, 7.8], [6.88, 2.87, 1.16], [2.03, 10.18, 6.2], [1.24, 1.57, 0.63], [3.98, 6.72, 1.13], [5.43, 9.25, 10.01], [5.63, 4.73, 6.91], [9.02, 1.11, 1.01], [9.7, 3.78, 1.47], [0.73, 8.33, 4.43], [3.99, 7.05, 3.28], [10.25, 1.62, 2.46], [7.82, 4.01, 3.43], [8.21, 9.36, 5.21], [0.71, 9.29, 1.7], [7.24, 0.84, 7.45], [3.67, 9.07, 7.83], [6.53, 1.7, 2.67], [2.75, 9.58, 2.36]], "N": [[6.36, 5.45, 9.92], [3.98, 2.7, 0.54], [6.47, 3.57, 0.55], [8.27, 6.93, 9.37], [1.22, 8.34, 9.06], [4.64, 7.63, 3.8], [3.27, 1.26, 2.76], [10.8, 9.79, 7.36], [1.05, 1.51, 6.87], [0.64, 5.92, 2.16], [2.18, 1.38, 0.28], [9.82, 9.47, 9.7], [10.65, 7.36, 7.26], [8.72, 4.73, 10.54], [2.23, 3.57, 9.58], [9.13, 0.15, 0.7], [5.21, 9.19, 0.12], [1.76, 5.66, 10.87], [0.89, 10.87, 9.46], [1.41, 5.78, 8.31], [9.82, 5.3, 8.3], [3.82, 5.78, 9.48], [3.65, 9.36, 1.95], [2.78, 9.76, 10.5]], "Si": [[1.79, 1.04, 3.73], [8.31, 6.16, 5.7], [3.08, 6.81, 10.84], [8.03, 3.69, 4.89], [8.8, 8.28, 10.24], [2.38, 4.13, 5.78], [10.14, 2.54, 4.49], [7.88, 6.87, 2.43], [5.09, 9.09, 2.9], [0.37, 0.07, 6.23], [4.75, 7.32, 5.46], [10.17, 6.92, 2.64]]}}, "density": {"method": "It's an input.", "g_per_cm3": 1.73}, "pressure": {"method": "The static pressure at that density, in r²SCAN+rVV10 by our DFT code.", "known_error": "It was within 1.5 GPa of VASP's in 19 films. It depends on the quench, and isn't a prediction of a deposited film's stress.", "gpa": -3.1}, "thermal_conductivity": {"method": "Calculated by the harmonic theory of Allen and Feldman, in r²SCAN+rVV10 without spin, by our plane-wave PAW DFT code. That relaxed the cell's atoms again at its volume, to 0.003 eV/Å, and found its force constants by perturbation theory, at 500 eV and the k-point (¼, ¼, ¼). They were interpolated to 4×4×4 wavevectors, with the long-ranged forces of the Born charges. A mode's diffusivity sums its couplings to the others by the heat flux, and we gave that sum's delta function a Gaussian's standard deviation of 1.9 meV, which is four spacings of the lower half of the modes. The modes have Bose–Einstein statistics, and the structure is frozen at every temperature. Anharmonicity, the long free paths of sound waves, any electrons' heat and a film's interfaces are left out.", "known_error": "It failed its check, and can read far too low. For 17 films of silicon nitride, silicon and carbon at room temperature, it gave a median 0.7 of the measured value, and 0.4 to 1.0 for eight in ten. It told them apart no better than one constant does. Hydrogenated silicon came out at a third of the measured value, and a bulk diamond-like carbon at under a tenth. Three carbon films read 0.8 to 1.5 at room temperature, and 0.4 to 0.9 at 100 K.", "cautions": ["Some of these results are doubtful; see the notes after them."], "at_300_k_w_per_m_k": 0.817, "along_x_y_and_z_at_300_k_w_per_m_k": [0.92, 0.807, 0.724], "by_temperature_w_per_m_k": {"100 K": 0.334, "150 K": 0.499, "200 K": 0.632, "250 K": 0.736, "300 K": 0.817, "400 K": 0.928, "500 K": 0.996, "600 K": 1.04}, "notes_on_the_results": {"cautions": ["In this cell, halving or doubling the Gaussian changes the value at 100 K by 12%."]}}, "dielectric_response": {"method": "Perturbation theory in r²SCAN+rVV10 by our DFT code, on a shifted 2×2×2 mesh, with the ions' part from the harmonic modes at Γ. One soft mode can dominate that part in a cell.", "known_error": "These weren't checked against measurements, and defect levels in a quenched cell's gap can inflate them. In 16 cells the electronic constant was a median 7% above that of a method in VASP, and the static one 11%.", "electronic_dielectric_constant": 6.91, "static_dielectric_constant": 9.96, "mean_born_charges_e": {"B": 0.58, "H": -0.1, "N": -2.14, "Si": 1.55}}, "run_times": ["r²SCAN+rVV10 relaxation, perturbation theory with a field and Allen–Feldman sums in our DFT code (116 atoms): 605 s on 16 vCPUs (AMD EPYC)."]}